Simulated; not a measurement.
{"formula": "SrNiPdGa", "space_group": "R3m", "property": "orbital make-up of the electronic states", "method": {"name": "r²SCAN, with Löwdin's projections of the states", "program": "our DFT code", "known_error": "In our tests on 61 crystals, our DFT code and VASP agreed within 0.05 eV on a centre and 1 point on a share nine times in ten, but another choice of orbitals often changes a share by 10 to 60% of itself, and typically moves a centre by 0.1 eV, or by 0.3 for an early metal's d and 0.7 for a metal's p."}, "notes": ["Our DFT code projects the states on free atoms' orbitals, made orthogonal by Löwdin's method, and our own script averages over energy, so counts and shares are approximate.", "A shell's centre is the mean energy of the middle 80% of its filled states, over all its element's atoms, and its marks are the means around their 10% and 90% points. Its count includes its share of the bonds, so a formally empty shell has one too.", "Energies are from the Fermi level, and states are counted down to −12 eV, or −17 for Ga 4s and Ga 4p. A shell may have gaps between its marks, so its centre is a mean and needn't be a level. Weight in a distant band can pull a mark far out, and the centre too.", "Densities of states are of both spins, and are converged to about 5%, except beside narrow peaks and in dips. Those at the Fermi level are averaged over about 0.1 eV, so beside a steep edge they take in its tail.", "The rest of the states lies in shells that aren't named, such as most elements' outer s, or in no orbital, as between the atoms. Most metals' empty p shells aren't projected on, so their neighbours' counts and shares take in part of that weight.", "The empty d shell of Sr is projected on for the shares, and not for the counts.", "The d shell of Sr is wide enough to take in part of the neighbours' states, so its weight at the Fermi level can be too high."], "structure": {"cell": {"a": 4.264, "c": 15.875}, "sites": [["Sr", "3a", 0, 0, 0], ["Ni", "3a", 0, 0, 0.1895], ["Pd", "3a", 0, 0, 0.806], ["Ga", "3a", 0, 0, 0.5063]], "relaxed_in": "r²SCAN", "starting_structure": "a calculated one from the Alexandria database"}, "values": {"filled_shells": {"Ni 3d": {"electrons_per_atom": 9.0, "centre_eV": -1.48, "lower_mark_eV": -3.0, "upper_mark_eV": -0.8}, "Pd 4d": {"electrons_per_atom": 9.4, "centre_eV": -3.42, "lower_mark_eV": -4.6, "upper_mark_eV": -1.6}, "Ga 4s": {"electrons_per_atom": 1.4, "centre_eV": -6.79, "lower_mark_eV": -8.2, "upper_mark_eV": -2.1}, "Ga 4p": {"electrons_per_atom": 2.6, "centre_eV": -2.76, "lower_mark_eV": -4.9, "upper_mark_eV": -0.5}}, "states_at_the_fermi_level_per_eV_per_atom": 0.5, "mean_states_per_eV_per_atom_in_ranges_from_the_fermi_level": {"−1.5 to 0 eV": 1.19, "−0.3 to 0 eV": 0.49, "0 to 0.3 eV": 0.52, "0 to 1.5 eV": 0.49}, "shares_at_the_fermi_level_percent": {"Ni 3d": 28, "Ga 4p": 26, "Sr 4d": 16, "Pd 4d": 11, "Ga 4s": 2, "the rest": 17}, "states_at_the_fermi_level_per_eV_per_atom_of_its_element": {"Sr 4d": 0.33, "Ni 3d": 0.57, "Pd 4d": 0.22, "Ga 4s": 0.042, "Ga 4p": 0.52}}, "ground_state": {"method": "r²SCAN", "program": "our DFT code", "energy_above_hull_meV_per_atom": 55, "magnetic_order": "none"}, "notes_on_the_results": {"notes": ["Within 1.5 eV of the Fermi level the density of states, per eV and atom and averaged over about 0.1 eV, is highest (3.01) at −1.10 eV. It stays above half of that from −1.88 to −0.93 eV, which reaches beyond those 1.5 eV. Within 1.5 eV of the Fermi level it is lowest (0.38) at −0.40 eV."]}, "run_times": {"this_property": ["Our DFT code, r²SCAN single point with density of states, 2 runs (4 atoms, 10×10×10 k-mesh, 18×18×18 k-mesh for the density of states): 69 to 75 s each on 4 vCPUs (AMD EPYC).", "Of these, the runs added for the analysis of the shells (methods run: r²SCAN) used 5.0 vCPU-minutes.", "Of these, the runs added for the analysis of the Fermi level (methods run: r²SCAN) used 4.6 vCPU-minutes.", "A calculation may also rest on runs that weren't added for it."]}}